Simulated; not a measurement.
{"formula": "BeSiN2", "space_group": "Pna2_1", "property": "surface energy and band edges", "of": {"face": "(1 1 0)", "termination": "BeN, with BeN at 0.63 Å and SiN at 0.95 Å beneath it as cut"}, "method": {"name": "r²SCAN on a slab, with HSE06 for the band edges that are marked so", "program": "dft", "known_error": "In our tests on ten faces, ionisation energies were on average 0.4 eV off in HSE06 and 0.8 in r²SCAN, and up to 1.1 and 1.7 too low (MgO), and seven faces' affinities 0.3 and 0.4 eV off on average, and up to 0.9 and 1.2; the surface energy is untested."}, "notes": ["The band edges are the crystal's own, and leave out the face's states in the gap.", "The cut breaks 16.9 Be–N (1.77 to 1.78 Å) and 5.6 Si–N (1.73 Å) bonds per nm², for the two new faces together.", "The slab is bare and stoichiometric. A learned potential (PET-OMat) chose its cut and starting positions, from which r²SCAN relaxed it, with its middle held. A reconstruction may have been missed.", "The remaining notes are on the crystal's structure and ground state.", "The gap in r²SCAN is typically 20 to 30% too narrow, by our tests."], "caution": "Some of these results are doubtful; see the notes after them.", "values": {"surface_energy_J_per_m2": 3.41, "ionisation_energy_eV": 7.71, "electron_affinity_eV": 1.91, "ionisation_energy_hse06_eV": 8.27, "electron_affinity_hse06_eV": 1.77, "gap_at_face_eV": 1.87, "filled_surface_states_above_valence_top_eV": 1.59, "empty_surface_states_below_conduction_bottom_eV": 2.34, "tensile_surface_stress_averaged_over_directions_N_per_m": -2.1, "outer_atoms_move_out_from_slab_middle_A": {"N": 0.09, "Be": -0.18}}, "structure": {"cell": {"a": 4.971, "b": 5.741, "c": 4.673}, "sites": [["Be", "4a", 0.083, 0.1252, 0], ["Si", "4a", 0.0851, 0.625, -0.0003], ["N", "4a", 0.0847, 0.1281, 0.3795], ["N", "4a", 0.079, 0.6221, 0.374]], "relaxed_in": "r²SCAN", "starting_structure": "a measured one from the Crystallography Open Database", "slab": {"atoms": 80, "thickness_A": 18.8, "surface_cell": {"a": 4.67, "b": 7.59, "gamma": 90.0}}}, "ground_state": {"method": "r²SCAN", "program": "dft", "energy_above_hull_meV_per_atom": 0, "magnetic_order": "none"}, "notes_on_the_results": {"notes": ["Those states suggest that broken Si–N bonds are left dangling, and a face that rebonds can have a far lower energy and other band edges.", "Another cut of this face, which the learned potential puts about as low or lower, wasn't calculated to the end or failed a check."]}, "run_times": {"this_property": ["The learned potential PET-OMat, first guess at the structure, which DFT may not use (16 atoms): 15 s on 4 vCPUs (AMD EPYC).", "The learned potential PET-OMat, screening and relaxations of candidate slabs, 4 runs (at most 128 atoms): from 53 s (1 face) to 6.6 min (13 faces) on 16 vCPUs (AMD EPYC), summing to 12 min.", "r²SCAN relaxation in a fixed cell, 6 runs (cell with vacuum): from 37 s (32 atoms, 16 k-points, 4 steps) to 68 s (80 atoms, 12 k-points, 4 steps) on 16 vCPUs, summing to 5.2 min.", "r²SCAN single point, 7 runs: from 13 s (16 atoms, 100 k-points) to 65 s (32 atoms, 25 k-points, cell with vacuum) on 4 vCPUs (Intel Xeon), summing to 3.6 min.", "r²SCAN single point, 8 runs: from 10 s (48 atoms, 15 k-points, cell with vacuum) to 5.5 min (80 atoms, 96 k-points, cell with vacuum) on 16 vCPUs, summing to 9.2 min.", "r²SCAN single point with band energies, 3 runs (cell with vacuum): from 41 s (48 atoms, 25 k-points, bands at 38 k-points) to 2.1 min (80 atoms, 15 k-points, bands at 22 k-points) on 16 vCPUs (AMD EPYC), summing to 4.6 min.", "r²SCAN single point with band energies (16 atoms, 54 k-points, bands at 1 k-point): 11 s on 4 vCPUs (Intel Xeon).", "HSE06 single point with band energies (16 atoms, 54 k-points, bands at 3 k-points): 19 s on 16 vCPUs (AMD EPYC).", "HSE06 single point, 3 runs (cell with vacuum): from 40 s (32 atoms, 9 k-points) to 2.5 min (48 atoms, 9 k-points) on 16 vCPUs (AMD EPYC), summing to 5.3 min.", "Together these used 10 vCPU-hours.", "These runs were for 4 cuts of its faces together."]}}